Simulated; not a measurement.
{"formula": "MgWO4", "space_group": "P2/c", "property": "point defect", "of": {"defect": "Fe on Mg's site"}, "method": {"name": "DD-RSH-CAM supercell at one k-point, with the atoms held where r²SCAN left them after a search in PBEsol, and corrected for its size", "program": "VASP 6.6.1, with our DFT code for the band gap and the permittivities, and pydefect 0.10.1 for the correction", "known_error": "Only four levels of V to Ni in semiconductors were checked, which were 0.5 eV from measured ones on average and up to 1.2."}, "notes": ["Charges from +4 to −2 were calculated, in a supercell of 96 atoms whose images lie 11.0 Å apart. There, at one mean-value k-point, away from Γ, VASP relaxed 34 defect structures with PBEsol, and then, with r²SCAN, the best at each charge that the defect held. A relaxation stops, often at its first step in the second functional, once it is predicted to gain under 4 meV more in the first or 8 meV in the second, and that gain is counted. One that runs out of steps may have up to 50 meV left. The size correction (after Kumagai and Oba) uses a static permittivity of 10.9 to 18.2 by axis.", "An electron that might trap itself beside it wasn't sought.", "The remaining notes are on the crystal's structure and ground state.", "In a wide-gap oxide of Ti, V, Nb, Ta, Mo or W, the gap in r²SCAN is typically 0 to 15% below the measured edge of absorption, by our tests."], "caution": "Some of these results are doubtful; see the notes after them.", "values": {"stable_charges": null, "transition_levels": null}, "structure": {"cell": {"a": 4.685, "b": 5.687, "c": 4.923, "beta": 90.5}, "sites": [["Mg", "2e", 0, 0.1713, 0.25], ["W", "2f", 0.5, 0.6827, 0.25], ["O", "4g", 0.243, 0.1229, 0.5995], ["O", "4g", 0.284, 0.3926, 0.0633]], "relaxed_in": "r²SCAN", "starting_structure": "a measured one from the Crystallography Open Database"}, "ground_state": {"method": "r²SCAN", "program": "our DFT code", "energy_above_hull_meV_per_atom": 0, "magnetic_order": "none"}, "notes_on_the_results": {"notes": ["VASP then ran DD-RSH-CAM on seven of the defect's structures and on the perfect cell, with the atoms held. Those are the states that were stable in r²SCAN or might become so, and the hybrid hasn't tested any other charge. The valence-band top is the perfect cell's highest level, moved by r²SCAN's step from its k-point to the true top, and the gap of 6.2 eV is DD-RSH-CAM's by our DFT code. These values leave out spin–orbit coupling, which narrows the ground state's gap by 0.02 eV. DD-RSH-CAM's share of exact exchange falls from 100% at short range to 24% at long range, which is the inverse of the crystal's electronic permittivity, and is half way between at 0.3 Å. Where a band edge is made of d levels whose shell isn't full, DD-RSH-CAM's gap can be far too wide: by 1 to 3 eV in the monoxides from MnO to NiO (Liu et al., 2020, J. Phys.: Condens. Matter 32, 015502). In our tests it is 0.7 eV too wide in TiO₂, whose shell is empty, and in LiCoO₂, whose cobalt has no moment, it is 6.5 eV where HSE06 gives 4.2.", "Its levels in DD-RSH-CAM aren't settled, since at a charge of −1 and −2 a carrier has a wide orbital, which in so small a cell gains up to 0.4 eV too much by exchange with itself.", "Counting from the valence-band top, the study from r²SCAN's energies, in HSE06's gap of 4.8 eV, has (+3/+2) at 0.73 eV; (+2/+1) at 0.75 eV; (+1/0) at 3.06 eV; (0/−1) at 4.54 eV. That puts (+3/+2) 4.12 eV, (+2/+1) 4.09 eV, (+1/0) 1.79 eV and (0/−1) 0.31 eV below HSE06's conduction-band bottom. Not all of that study's levels are settled.", "These further numbers aren't settled. By DD-RSH-CAM's own states, at +4, +3, +2, +1, 0, −1 and −2, (+3/+1) lies 0.28 eV above the valence-band top, (+1/0) lies 2.13 eV below the conduction-band bottom, (0/−1) lies 0.63 eV below the conduction-band bottom and (−1/−2) lies 0.55 eV below the conduction-band bottom. The energy of so spread an electron depends on the cell. At its one k-point, the perfect crystal's lowest empty level lies 0.00 eV above the conduction-band bottom, and the electron gains up to 0.43 eV by exchange with itself.", "The remaining notes are on the crystal's structure and ground state.", "Only estimates put some other structures of this formula higher, so one may still be lower. They rest partly on a stored DFT result in our DFT code's r²SCAN, and partly on a structure that a learned potential relaxed, and DFT didn't."]}, "run_times": {"this_property": ["Our DFT code, r²SCAN DFPT permittivity and Born charges with their ground state (12 atoms, 72 k-points, further k-points of its own for the field's response): 17 s on 4 vCPUs (Intel Xeon 6975P-C).", "Our DFT code, RPA@r²SCAN dielectric matrix at one q-point with its ground state (12 atoms, 4 k-points, 1,177 empty bands, 150 eV screening cutoff): 17 s on 16 vCPUs (AMD EPYC).", "Our DFT code, DD-RSH-CAM single point (12 atoms, 48 k-points): 25 s on 16 vCPUs (AMD EPYC).", "Our DFT code, DD-RSH-CAM's screened stand-in single point with band energies (12 atoms, 48 k-points, bands at 4 k-points): 41 s on 16 vCPUs (AMD EPYC).", "Our DFT code, r²SCAN single point (12 atoms, 72 k-points): 5 s on 4 vCPUs (AMD EPYC).", "Our DFT code, HSE06 single point with band energies (12 atoms, 48 k-points, bands at 4 k-points): 36 s on 16 vCPUs (AMD EPYC).", "Our DFT code, r²SCAN single point with band energies (12 atoms, 160 k-points, bands at 4 k-points): 8 s on 4 vCPUs (AMD EPYC).", "Our DFT code, r²SCAN DFPT Γ-point phonons, permittivity and Born charges with their ground state (12 atoms, 72 k-points, further k-points of its own for the field's response): 18 s on 16 vCPUs (AMD EPYC).", "pydefect, finite-size charge corrections, 43 runs: 2 to 3 s each on 4 vCPUs (AMD EPYC), summing to 1.9 min.", "Its runs, timed or not, include those on the perfect crystal, and the semilocal search for the defect's structures."]}}